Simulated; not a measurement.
{"formula": "Mg8RuSn2", "space_group": "Immm", "property": "relaxed structure and formation energy", "method": {"name": "r²SCAN", "program": "dft", "known_error": "On alloys and other crystals with few anions or none in our tests, it missed measured formation enthalpies by 0.05 eV per atom and volumes by 1.5% on average. Its competing phases and elements may have used any of our builds. Put on one zero, their energies agreed within 0.13 meV per atom in nine of ten, but about one magnetic run in fifty ended in another state."}, "notes": ["The values with spin–orbit coupling rest on a further run, with no atom moved. All the others leave it out.", "The hull is built from a list of measured and predicted phases of these elements, in the same method. Most of those were relaxed by a learned potential and then loosely by DFT, which in a few left the potential's cell as it was.", "In our tests the cohesive energies of 22 transition metals missed by 0.4 eV per atom on average, and a compound carries its elements' errors in proportion.", "The states at the Fermi level are averaged over about 0.1 eV.", "A label such as Mg1 counts that element's sites, in the structure's order.", "The formation energy is relative to hcp Mg, hcp Ru and grey Sn.", "Our list of phases has no other structure of this formula, so none was compared.", "r²SCAN puts grey tin, the reference for Sn, about 0.1 eV per atom too far below white tin, the metal (against the real difference in Mehl et al., arXiv:2010.07168). So a metal's formation energy can be about 0.1 eV too high for each Sn atom, as our fit to measured intermetallics also finds, with a wide scatter. That changes its energy above the hull only where elemental Sn is a competing phase."], "values": {"formation_energy_eV_per_atom": -0.11, "energy_above_hull_meV_per_atom": 64, "cohesive_energy_eV_per_atom": 2.52, "band_gap_eV": 0.0, "states_at_fermi_level_per_eV_per_atom": 0.26, "unenhanced_sommerfeld_coefficient_mJ_per_K2_per_mol_of_atoms": 0.6, "density_g_per_cm3": 3.79, "volume_Å3_per_atom": 21.25, "magnetic_order": "none", "formation_energy_with_spin_orbit_eV_per_atom": -0.11, "band_gap_with_spin_orbit_eV": 0.0, "states_at_fermi_level_with_spin_orbit_per_eV_per_atom": 0.26, "dimensions_of_bonding": 3, "is_polar": false, "nearest_neighbours_Å": {"Mg–Ru": 2.65, "Mg–Mg": 2.9, "Mg–Sn": 2.96}, "neighbours": {"Mg1": "2 Ru at 2.84 Å, 7 Mg (2 at 2.90, 4 at 3.01 and 1 at 3.30 Å) and 2 Sn at 3.20 Å", "Mg2": "8 Mg (2 at 2.90, 4 at 3.01 and 2 at 3.26 Å), 4 Sn (2 at 3.14 and 2 at 3.57 Å) and 2 Ru at 3.33 Å", "Mg3": "1 Ru at 2.65 Å, 3 Sn (2 at 2.96 and 1 at 3.20 Å) and 6 Mg (4 at 3.01, 1 at 3.26 and 1 at 3.43 Å)", "Ru": "12 Mg (4 at 2.65, 4 at 2.84 and 4 at 3.33 Å) [distorted cuboctahedron]", "Sn": "12 Mg at 2.96 to 3.57 Å [distorted anticuboctahedron]"}, "lowest_mixture_of_other_formulas": [{"formula": "Mg2Sn", "space_group": "Fm-3m", "share_of_atoms": 0.545, "formation_energy_eV_per_atom": -0.26, "structure_is_from": "the Materials Project"}, {"formula": "Mg3Ru2", "space_group": "P4_132", "share_of_atoms": 0.227, "formation_energy_eV_per_atom": -0.138, "structure_is_from": "the Materials Project"}, {"formula": "Mg", "share_of_atoms": 0.227}], "energy_above_that_mixture_meV_per_atom": 64}, "structure": {"cell": {"a": 4.637, "b": 7.127, "c": 14.142}, "sites": [["Mg", "4g", 0, 0.2313, 0], ["Mg", "4i", 0, 0, 0.1689], ["Mg", "8l", 0, 0.2405, 0.3653], ["Ru", "2b", 0, 0.5, 0.5], ["Sn", "4j", 0.5, 0, 0.3189]], "relaxed_in": "r²SCAN", "before_relaxation": {"source": "a calculated one from the Alexandria database", "space_group": "C2/m", "cell": {"a": 15.835, "b": 4.738, "c": 7.034, "beta": 115.24}, "sites": [["Mg", "4i", 0.1158, 0, 0.4021], ["Mg", "4i", 0.1437, 0, 0.8972], ["Mg", "4i", 0.3264, 0, 0.7925], ["Mg", "4i", 0.4889, 0, 0.2113], ["Ru", "2a", 0, 0, 0], ["Sn", "4i", 0.3157, 0, 0.3219]]}}, "notes_on_the_results": {"notes": ["DFT reaches this structure both by itself and after a learned potential has taken the relaxation's first steps. No distortion of lower symmetry was looked for, except any that an order of spins or orbitals brings, so the crystal may be unstable against one.", "The crystal's relaxation began in space group C2/m with 11 atoms in the primitive cell, and ended within 0.03 Å of the higher symmetry of space group Immm.", "No lower state came from starting with parallel or opposed spins."]}, "run_times": {"relaxation_and_ground_state": ["The learned potential PET-MAD, first guess at the structure, which DFT may not use (11 atoms): 18 s on 4 vCPUs (AMD EPYC).", "r²SCAN single point, 6 runs (11 atoms): from 11 s (144 k-points, light settings) to 20 s (50 k-points, spin-polarised) on 4 vCPUs (AMD EPYC), summing to 86 s.", "r²SCAN single point, 6 runs (spin-polarised, light settings): from 9 s (11 atoms, 135 k-points) to 19 s (22 atoms, 96 k-points) on 16 vCPUs (AMD EPYC), summing to 76 s.", "r²SCAN relaxation, 4 runs (11 atoms): from 10 s (64 k-points, 7 steps) to 16 s (160 k-points, 6 steps) on 16 vCPUs (AMD EPYC), summing to 55 s.", "r²SCAN single point with band energies (11 atoms, 192 k-points, bands at 278 k-points): 13 s on 16 vCPUs (AMD EPYC).", "r²SCAN single point with density of states (11 atoms, 80 k-points, 640-point k-mesh for the density of states): 12 s on 16 vCPUs (AMD EPYC).", "r²SCAN+SOC single point with density of states (11 atoms, 80 k-points, 640-point k-mesh for the density of states): 28 s on 16 vCPUs (AMD EPYC).", "Together these used 56 vCPU-minutes."]}}